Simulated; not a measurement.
{"material": "amorphous SiO₂/largely crystalline HfO₂ with an oxide layer of 50% Ba and 50% La", "family": "dipole layers between amorphous silica and largely crystalline hafnia", "design": {"dopant": "Ba", "codopant": "La", "share": 50}, "added_cations_1e14_per_cm2": {"Ba": 3.63, "La": 3.63}, "method": "Learned potentials made this structure. NEP89 quenched the two films, and PET-MAD relaxed them, and then, with every mass set to 25 u, melted the middle of the stack at 5000 K, held it at 3200 K for 4.5 ps, cooled it to 1400 K in 9 ps and then to 100 K, and relaxed it. r²SCAN at 500 eV (PAW, Γ point, dipole correction) then relaxed it for up to 12 steps, towards 0.12 eV/Å. Atoms tagged 0 stayed where the potentials put them, and those tagged 2 moved as one body. The undoped stacks' and crystalline oxides' values were calculated beforehand in the DFT code, with the same PAW files. A threshold shift is the vacuum step of a blank, which is the same stack with a layer of HfO₂, less this stack's.", "check_against_measurements": "This method missed its check: for six elements, differences between mean shifts were 0.32 V off, where 0.25 was allowed and predicting no change gives 0.44. That supports a large change's direction, and not its size. The other quantities are unchecked. No measured shift was compared for Ba.", "limits": "There is no silicon channel, gate metal or fixed charge, and the layer was put at the interface by hand. The potentials have no explicit long-range electrostatics. PET-MAD's energies favour large dipoles more than r²SCAN's do, so it probably exaggerates differences between layers. The slab's free faces can set its gap. The melt's height is fixed by an assumed volume for each oxide, which the added thickness mostly repeats.", "note": "This is one small glass. Its step scatters from glass to glass by 0.6 to 1.2 V, depending on the layer, so only the mean of many is a prediction. A state's shares are as the DFT code divides it among the atoms, and another division would give other shares.", "zero_of_the_shifts": "The blank only adds HfO₂ to HfO₂, which should shift nothing, yet its vacuum step lies 0.26 ± 0.05 V from that of the stack with no layer, for an unknown cause. So the zero of these shifts is unsure by about that much, and those from the blank were mostly more negative than the measured ones.", "threshold_shift_of_all_cells_V": {"mean": -1.017, "standard_error": 0.071, "cells": 128, "mean_from_the_stack_with_no_layer": -0.752}, "r2SCAN": {"vacuum_step_hafnia_less_silica_eV": -0.569, "slab_gap_eV": 4.332, "highest_filled_state_shares": {"O": 0.95, "Si": 0.0, "Hf": 0.04, "Ba": 0.0, "La": 0.0}, "lowest_empty_state_shares": {"O": 0.48, "Si": 0.02, "Hf": 0.18, "Ba": 0.09, "La": 0.23}, "threshold_shift_V": -0.576, "largest_force_left_eV_per_angstrom": 0.396, "dopants": {"Ba": {"effective_coordination_number": 6.04, "oxygen_bond_angstrom": 2.72, "share_of_its_oxygens_on_Si": 0.52, "share_of_its_oxygens_on_Hf": 0.48}, "La": {"effective_coordination_number": 5.26, "oxygen_bond_angstrom": 2.423, "share_of_its_oxygens_on_Si": 0.79, "share_of_its_oxygens_on_Hf": 0.26}}, "Si_O_Si_bridges": 41, "oxygens_on_one_Si": 14, "O_O_bonds": 0}, "structure_from_the_learned_potentials": {"cell_angstrom": [10.5, 10.5, 29.0], "elements": "O O O O O O O O O Si O O Si Si O Si Si Si O O O O O O O Si O O O O O Si O O O O O O O O O O Si Si Si O Si O O O Si O O O Si Si O O Si Si Si O Si O Si Si O O Si O Si Si O Hf O O Hf Hf Hf O O Hf Hf O O O O Hf O O O O Hf Hf Hf Hf Hf O O O O Hf Hf O O O Hf O Hf O O O Hf Hf O O Hf O O Hf O Hf O O O Hf Hf O O O O O O Hf O O O O O O O O O O Ba O O Ba O La La O O La O La O O Ba O O Ba", "tags": "011011101101010001010010001001110010000111001101111111010001000001001111211122121221111211221111112221122222122211212222221212211111221222121111111111111111111111", "positions_angstrom": [[2.528, 2.356, 7.551], [2.876, 8.13, 10.803], [8.28, 1.979, 12.19], [9.384, 2.866, 5.278], [3.012, 2.817, 11.82], [0.52, 4.501, 11.839], [9.723, 0.846, 14.456], [5.701, 1.542, 7.936], [5.128, 2.013, 10.525], [1.681, 7.887, 9.712], [9.777, 0.232, 5.548], [0.884, 6.674, 10.422], [1.121, 2.605, 8.325], [0.644, 0.497, 13.728], [4.651, 5.591, 5.008], [5.046, 5.304, 8.163], [5.757, 1.38, 6.323], [9.926, 9.781, 9.521], [10.267, 6.33, 7.364], [1.647, 0.911, 15.007], [6.161, 8.542, 7.666], [0.676, 4.146, 8.168], [4.55, 9.528, 12.381], [8.3, 8.687, 5.996], [2.06, 7.514, 8.149], [2.782, 2.344, 5.932], [2.786, 0.323, 10.948], [6.246, 7.569, 5.223], [6.214, 5.723, 7.131], [9.131, 8.679, 10.388], [0.957, 9.328, 9.62], [10.226, 5.643, 11.027], [2.756, 3.814, 5.244], [6.211, 10.37, 5.849], [7.546, 2.316, 9.618], [10.495, 1.789, 7.483], [9.468, 9.701, 8.002], [2.093, 6.323, 5.839], [4.251, 1.66, 5.71], [4.671, 9.363, 9.623], [1.317, 2.208, 9.865], [6.689, 7.871, 10.29], [6.706, 8.83, 6.169], [8.045, 3.649, 5.864], [3.774, 9.534, 10.991], [5.114, 4.278, 12.021], [3.29, 5.213, 5.827], [7.672, 8.649, 12.667], [0.872, 1.5, 12.438], [4.826, 6.648, 9.078], [4.666, 2.738, 11.937], [5.596, 4.044, 8.997], [9.61, 0.737, 10.141], [5.078, 7.071, 16.216], [1.117, 7.121, 6.878], [8.223, 1.35, 10.734], [1.428, 1.684, 5.283], [7.371, 4.934, 5.036], [9.78, 4.975, 8.13], [1.984, 1.696, 11.242], [6.162, 5.963, 5.525], [6.855, 2.518, 5.888], [9.676, 9.382, 6.432], [8.59, 4.231, 7.304], [10.389, 1.69, 5.852], [5.574, 8.119, 9.109], [3.717, 4.89, 7.357], [0.492, 8.458, 6.186], [7.702, 8.869, 11.097], [9.344, 5.215, 9.679], [5.972, 2.477, 9.231], [5.994, 7.694, 14.987], [3.503, 9.087, 23.992], [0.192, 4.509, 17.193], [1.538, 0.525, 18.127], [3.945, 7.789, 19.318], [1.754, 2.686, 23.561], [1.754, 7.935, 23.559], [0.149, 1.019, 16.48], [7.006, 6.646, 23.928], [5.701, 9.326, 14.98], [3.503, 5.271, 22.461], [5.254, 7.934, 23.56], [3.388, 0.176, 20.337], [9.174, 0.785, 18.141], [6.888, 2.55, 19.249], [7.068, 5.351, 20.446], [0.007, 0.021, 22.461], [3.349, 5.383, 20.261], [9.087, 5.342, 18.008], [0.002, 3.837, 23.985], [5.252, 9.401, 22.172], [1.543, 1.818, 19.779], [5.33, 1.386, 19.8], [5.382, 6.372, 19.776], [3.128, 6.645, 16.299], [8.639, 6.385, 19.686], [9.122, 8.251, 19.244], [0.005, 6.647, 23.928], [3.505, 1.397, 23.934], [1.754, 4.15, 22.17], [3.308, 4.25, 18.362], [3.297, 9.551, 18.595], [8.756, 9.405, 22.168], [1.756, 1.424, 21.98], [8.757, 6.676, 21.974], [8.754, 2.684, 23.554], [0.005, 9.088, 23.986], [8.607, 1.72, 19.856], [7.001, 3.835, 23.981], [5.25, 1.422, 21.974], [7.005, 1.395, 23.925], [10.394, 9.582, 18.714], [1.837, 6.73, 19.897], [5.254, 6.673, 21.976], [0.039, 0.271, 20.355], [5.252, 2.685, 23.555], [8.753, 4.154, 22.166], [8.759, 1.425, 21.972], [0.003, 5.27, 22.459], [1.756, 6.672, 21.976], [7.004, 0.019, 22.459], [7.035, 0.244, 20.344], [3.504, 3.838, 23.987], [9.891, 2.885, 16.291], [7.003, 5.27, 22.459], [3.504, 0.02, 22.465], [6.855, 7.172, 18.761], [1.038, 9.494, 13.382], [3.598, 2.598, 19.516], [2.966, 8.727, 16.754], [5.174, 4.938, 18.471], [1.757, 9.399, 22.168], [8.755, 7.937, 23.556], [4.976, 0.146, 18.243], [3.504, 6.645, 23.931], [0.004, 1.396, 23.931], [5.251, 4.152, 22.165], [3.537, 4.677, 16.404], [7.004, 9.086, 23.985], [2.553, 7.177, 14.526], [0.09, 5.815, 20.271], [0.311, 5.28, 15.416], [1.51, 8.569, 19.282], [2.928, 5.698, 12.426], [10.238, 9.542, 16.656], [1.543, 3.204, 18.073], [6.875, 4.965, 16.585], [9.218, 6.293, 12.091], [3.218, 9.471, 14.509], [6.701, 0.272, 13.351], [1.883, 5.912, 17.988], [7.519, 7.428, 15.437], [9.744, 3.537, 13.778], [7.81, 4.456, 14.062], [6.945, 5.732, 12.412], [10.303, 2.793, 19.938], [5.105, 1.807, 13.165], [9.933, 7.652, 14.483], [7.262, 10.466, 10.885], [5.478, 6.908, 13.667], [7.131, 9.324, 17.591]]}, "structure_after_r2SCAN": {"cell_angstrom": [10.5, 10.5, 29.0], "elements": "O O O O O O O O O Si O O Si Si O Si Si Si O O O O O O O Si O O O O O Si O O O O O O O O O O Si Si Si O Si O O O Si O O O Si Si O O Si Si Si O Si O Si Si O O Si O Si Si O Hf O O Hf Hf Hf O O Hf Hf O O O O Hf O O O O Hf Hf Hf Hf Hf O O O O Hf Hf O O O Hf O Hf O O O Hf Hf O O Hf O O Hf O Hf O O O Hf Hf O O O O O O Hf O O O O O O O O O O Ba O O Ba O La La O O La O La O O Ba O O Ba", "tags": "011011101101010001010010001001110010000111001101111111010001000001001111211122121221111211221111112221122222122211212222221212211111221222121111111111111111111111", "positions_angstrom": [[2.528, 2.356, 7.551], [2.843, 8.149, 10.776], [8.157, 1.835, 12.18], [9.384, 2.866, 5.278], [3.034, 2.773, 11.796], [0.386, 4.477, 11.759], [9.631, 0.674, 14.236], [5.701, 1.542, 7.936], [5.145, 1.978, 10.526], [1.643, 7.892, 9.698], [9.777, 0.232, 5.548], [0.838, 6.664, 10.369], [1.121, 2.605, 8.325], [0.568, 0.3, 13.574], [4.651, 5.591, 5.008], [5.046, 5.304, 8.163], [5.757, 1.38, 6.323], [9.909, 9.772, 9.525], [10.267, 6.33, 7.364], [1.516, 0.548, 14.921], [6.161, 8.542, 7.666], [0.676, 4.146, 8.168], [4.457, 9.663, 12.325], [8.3, 8.687, 5.996], [2.06, 7.514, 8.149], [2.782, 2.344, 5.932], [2.77, 0.34, 10.76], [6.246, 7.569, 5.223], [6.214, 5.723, 7.131], [9.131, 8.647, 10.372], [0.94, 9.334, 9.591], [10.138, 5.662, 10.977], [2.756, 3.814, 5.244], [6.211, 10.37, 5.849], [7.546, 2.286, 9.602], [10.495, 1.789, 7.483], [9.468, 9.701, 8.002], [2.093, 6.323, 5.839], [4.251, 1.66, 5.71], [4.674, 9.344, 9.594], [1.285, 2.247, 9.87], [6.697, 7.798, 10.228], [6.706, 8.83, 6.169], [8.045, 3.649, 5.864], [3.736, 9.556, 10.914], [5.13, 4.292, 11.893], [3.29, 5.213, 5.827], [7.571, 8.576, 12.614], [0.901, 1.411, 12.389], [4.784, 6.643, 9.058], [4.695, 2.753, 11.919], [5.586, 4.032, 8.983], [9.586, 0.718, 10.153], [4.442, 6.615, 15.73], [1.117, 7.121, 6.878], [8.152, 1.261, 10.709], [1.428, 1.684, 5.283], [7.371, 4.934, 5.036], [9.78, 4.975, 8.13], [1.995, 1.677, 11.199], [6.162, 5.963, 5.525], [6.855, 2.518, 5.888], [9.676, 9.382, 6.432], [8.59, 4.231, 7.304], [10.389, 1.69, 5.852], [5.565, 8.095, 9.092], [3.717, 4.89, 7.357], [0.492, 8.458, 6.186], [7.687, 8.805, 11.048], [9.279, 5.225, 9.635], [5.976, 2.47, 9.232], [5.462, 7.36, 14.693], [3.057, 8.588, 23.671], [-0.222, 4.157, 17.073], [1.192, 0.034, 17.893], [3.458, 7.308, 19.125], [1.308, 2.187, 23.241], [1.309, 7.436, 23.239], [-0.102, 0.804, 16.285], [6.56, 6.147, 23.608], [5.412, 9.006, 14.941], [3.058, 4.772, 22.14], [4.809, 7.435, 23.24], [2.95, -0.32, 20.04], [8.805, 0.44, 17.812], [6.437, 2.048, 18.936], [6.625, 4.89, 20.118], [-0.438, -0.478, 22.14], [2.935, 4.868, 19.971], [8.559, 4.928, 17.697], [-0.444, 3.338, 23.664], [4.807, 8.902, 21.851], [1.135, 1.33, 19.519], [4.886, 0.89, 19.491], [4.929, 5.872, 19.468], [2.422, 6.067, 15.894], [8.179, 5.973, 19.366], [8.698, 7.806, 18.792], [-0.441, 6.148, 23.607], [3.06, 0.898, 23.613], [1.309, 3.651, 21.849], [2.896, 3.744, 18.026], [2.834, 9.031, 18.31], [8.311, 8.906, 21.847], [1.311, 0.925, 21.659], [8.312, 6.177, 21.653], [8.308, 2.185, 23.234], [-0.441, 8.589, 23.665], [8.193, 1.28, 19.555], [6.556, 3.336, 23.66], [4.805, 0.923, 21.653], [6.56, 0.896, 23.604], [9.985, 9.162, 18.345], [1.439, 6.273, 19.619], [4.808, 6.174, 21.656], [-0.428, -0.194, 20.029], [4.807, 2.186, 23.234], [8.308, 3.654, 21.846], [8.314, 0.926, 21.651], [-0.442, 4.771, 22.139], [1.311, 6.173, 21.656], [6.559, -0.48, 22.138], [6.601, -0.251, 20.006], [3.059, 3.339, 23.667], [9.547, 2.653, 15.963], [6.558, 4.771, 22.139], [3.059, -0.479, 22.145], [6.364, 6.763, 18.473], [0.859, 9.312, 13.094], [3.158, 2.104, 19.215], [2.395, 8.115, 16.513], [4.732, 4.463, 18.128], [1.311, 8.9, 21.847], [8.31, 7.438, 23.236], [4.5, -0.35, 17.931], [3.058, 6.146, 23.611], [-0.441, 0.897, 23.611], [4.806, 3.652, 21.845], [3.068, 4.18, 16.07], [6.559, 8.587, 23.664], [2.027, 6.818, 14.125], [-0.358, 5.358, 19.916], [0.285, 5.172, 15.473], [1.03, 8.088, 18.992], [2.87, 5.577, 12.062], [9.907, 9.285, 16.308], [1.08, 2.633, 17.699], [6.394, 4.505, 16.198], [9.108, 6.354, 11.973], [2.923, 8.96, 14.332], [6.443, 0.098, 13.321], [1.501, 5.361, 17.795], [6.965, 6.79, 14.89], [9.607, 3.299, 13.553], [7.758, 4.328, 13.849], [6.838, 5.84, 12.461], [9.895, 2.353, 19.646], [5.167, 1.932, 13.203], [9.704, 7.478, 14.325], [7.21, 10.374, 10.787], [4.889, 7.001, 13.215], [6.695, 8.946, 17.363]]}, "run_times": ["melt and quench of 2 cells with the learned potential PET-MAD, 64 runs (162 atoms): 1,986 to 5,332 s each on 4 vCPUs (AMD EPYC, Intel Xeon).", "r²SCAN relaxation, 128 runs (162 atoms): 138 to 1,000 s each on 16 vCPUs (AMD EPYC, Intel Xeon).", "HSE06 single point, 4 runs (162 atoms): 457 to 751 s each on 16 vCPUs (AMD EPYC)."]}